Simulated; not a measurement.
{"title": "A matched pair for the selective deposition of Mo: Mo(CO)₆, with no inhibitor, on Co(0001) and on SiO₂", "precursor": "Mo(CO)₆ [hexacarbonylmolybdenum]", "co-reactant": "H₂ [hydrogen]", "series": ["Selective deposition: Mo(CO)₆ [hexacarbonylmolybdenum], with no inhibitor, on two surfaces. The first is each member in turn, and the second is amorphous SiO₂ with 4.1 OH per nm²", "Selective deposition: each precursor, with no inhibitor, on two surfaces. The first is bare Co(0001), and the second is amorphous SiO₂ with 4.1 OH per nm²"], "method": "Plane-wave PAW DFT, on periodic slabs. Learned potentials quenched any glass and proposed the poses and paths, and r²SCAN+rVV10 refined the lowest, so it gives the structures, bond lengths and charges. The other functionals' energies are single points on those structures, with hybrids only where the slab has a gap. A lower pose or path may exist, and only a few sorts of first reaction were searched.", "known_errors": "Such calculations failed our test of whether they predict a measured selectivity. A kinetic rule, which we fixed beforehand, turned their energies into a call of growth on one surface, on the other, or with no selectivity. It was right for 22 of 50 published cases (44%), where always saying “no selectivity” is right for 25. Of the 25 selective cases it got 6 and had 3 backwards, and it called 9 of the other 25 selective. Where all the functionals agreed it was right for 19 of 38. On 24 further cases it got 11, as does that same guess. This tests the slabs, the energies and that rule together, and says nothing of any one energy's accuracy. The simpler comparisons of rates that are given here weren't tested themselves, and neither they nor the methods' agreement should be read as a forecast of whether or where a film grows. Each surface is one small, ideal patch, which is taken to stay as it is. A rate is that of the most reactive site that was found, however scarce, so a face with few such sites can seem as reactive as one with many. Steps, grain boundaries, dirt, later reactions, the precursor's decomposition in the gas and the growth of nuclei are left out, so a ratio of first steps' rates isn't a film's selectivity. This method's transition states missed our check against measurements: r²SCAN+rVV10 put 18 of 19, mostly of small molecules on silicon and metals, lower against the gas than experiments do, and was off by 0.38 eV on average (76% of their mean size, or 3.7 decades in a rate at 250 °C), and rev-vdW-DF2 by 0.30 eV (59%). A second check judged r²SCAN+rVV10's mean errors by pass marks that we fixed beforehand. Its measurements are mostly of small molecules, and its desorptions mostly of weakly bound ones, near 200 K. The 55 free-energy barriers to desorption from metals were 22% off, mostly too high, which passes, but is no better than guessing one value for all (rev-vdW-DF2 was 30% off, mostly too low, and misses). Without Au and Ag r²SCAN+rVV10's error is 32%, which would miss. The 31 on bare oxides and graphite were 18% off, which passes (rev-vdW-DF2 was 29% off, and misses). The 20 prefactors of desorption were 1.5 decades off, mostly too high, which only just passes, but is no better than guessing one value for all. The 16 free-energy barriers to a first reaction on metals were 26% off, mostly too low, which misses (rev-vdW-DF2 was 26% off, mostly too low, and misses). The 14 free-energy barriers to a layer's decomposition on metals were 51% off, mostly too high, which misses, and is no better than guessing one value for all (rev-vdW-DF2 was 50% off, and misses). The worst was four times too high, in a perfect layer that left its fragments no free site, and 3 more layers gave no value. The 10 chances that a precursor reacts at a collision were 4.2 decades off, too high in 8, which misses, and is no better than guessing one value for all (rev-vdW-DF2 was 4.0 decades off, too high in 8, and misses). About half of those references are our estimates from the dose that saturates a face, whereas the calculation is for its best site. The 12 chances that H₂ or CH₄ reacts at a collision with a metal were 1.6 decades off, too high in 12, which passes (rev-vdW-DF2 was 1.0 decades off, too high in 10, and passes). The 43 full layers' densities were 27% off, which misses. On metals the outcome was right for 42 of 43 molecules that react on heating, and 18 of 27 that leave whole, which misses. Another 5 of its slowest cases hadn't ended. No rate was checked for a precursor of Mo, Ru or Hf, on a native oxide, or for any precursor on a layer. The SiO₂ slab isn't in its lowest form. The values here count from the slab as it was prepared, unless they say otherwise.", "definitions": "Energies are electronic ones, in eV, with no zero-point term. A binding energy, a top and a reaction energy count from the surface and the molecule apart, and are negative where they lie lower. A reaction's top is its highest saddle, or what stands in for one, and its products may lie higher still. Its barrier is that top above the whole molecule's bound state, as it's given. No barrier was searched between that state and the gas or a path's start, so the desorption barrier is taken as the binding's size. A reaction's values are those of the site where its path was followed, and its product may lie lower at another. A table of the fastest reaction's rates takes each method's own fastest at each temperature. A star marks what is bound to the surface, and ·H a molecule or ligand that has taken up a hydrogen.", "rates": {"about": "Rates are by transition-state theory, from each named method's energies on r²SCAN+rVV10's structures, with a value for each temperature. The spread is the range of the methods' logarithms. rev-vdW-DF2 and optB88-vdW are close kin, so their agreement shows little. Gases are ideal, with their translation, rigid rotation, symmetry number and spin. Calculated vibrations are r²SCAN+rVV10's harmonic ones, of the whole molecule and of the surface's light atoms that it engages. A small imaginary one counts as real, and any under 50 cm⁻¹ is raised to that. Every site is taken to cover 0.2 nm², to match the calculated one, to ignore its neighbours and to trap each molecule that strikes it while it's empty. Desorption follows from that by detailed balance. “At once” marks a constant over kT/h, about 10¹³ s⁻¹, where this theory fails and no spread is given. A reaction's rate is how fast an unreacted site is converted for good, if that were its only reaction. A product can fall back until its by-product leaves, or until a further step uses it up, which is assumed to take a second. Only the time that a site spends unreacted is counted, so a rate can exceed that step's. An H atom that splits off an arriving molecule on a metal is assumed not to return. The rate includes the wait for a molecule, so it can't exceed the collisions, and methods that all reach that limit may still differ on the barrier. Tunnelling, other conformers and a weakly bound molecule's free gliding are left out, so the spread isn't the whole error. These are single steps on an ideal face, and not rates of growth.", "celsius": [150, 250, 350], "pressures_Pa": {"precursor": 10, "co-reactant": 100}}, "surfaces": {"Co(0001)": {"is": "bare Co(0001)", "work_function_eV": {"r²SCAN+rVV10": 5.11}}, "SiO₂": {"is": "amorphous SiO₂ with 4.1 OH per nm²", "note": "This is one patch of 1.5 nm² of one glass, whose sites differ from each other and from other patches'. It has strained small rings, and hollows about 5 Å deep.", "slab's_band_edges_from_the_vacuum_eV": {"r²SCAN+rVV10": {"highest_filled": -8.15, "lowest_empty": -1.93}, "HSE06-D3(BJ)": {"highest_filled": -9.09, "lowest_empty": -1.75}}}}, "precursor_on_the_clean_surfaces": {"Co(0001)": {"cell": "0.84 nm², 64 atoms before the gas, 3×3 k-points and 540 eV", "doubts": ["Some of these results are doubtful; see the notes after them."], "whole_molecule": {"held_by": "6 bonds between its C and the face's Co, 3 bonds between its Mo and the face's Co and 1 bond between its O and the face's Co", "shortest_distances_Å": {"its C to the face's Co": 1.82, "its Mo to the face's Co": 2.73, "its O to the face's Co": 2.21}, "its_most_stretched_bond": "Mo–C, by 13%", "bader_charge_of_the_bound_molecule_e": -1.21, "binding_energy_eV": {"r²SCAN+rVV10": -2.74, "rev-vdW-DF2": -2.52, "optB88-vdW": -2.38, "spread": "0.36 eV (13%)"}, "vibrations": "calculated", "desorption": {"log10_prefactor_per_second_at_250_C": 18.1, "log10_rate_constant_per_second": {"r²SCAN+rVV10": [-14.3, -8.1, -3.9], "rev-vdW-DF2": [-11.7, -6.0, -2.1], "optB88-vdW": [-10.0, -4.6, -1.0], "spread": [4.3, 3.5, 2.9]}}}, "fastest_reaction_by_r²SCAN+rVV10_at_250_C": {"equation": "Mo(CO)₆ → Mo(CO)₅* + CO*", "doubts": ["Some of these results are doubtful; see the notes after them."], "sort": "scission of its Mo–CO bond", "lengths_at_its_top_Å": {"Mo–C, parting": 3.98}, "bader_charge_of_the_gas's_atoms_at_its_end_e": -1.56, "barrier_eV": {"r²SCAN+rVV10": 0.04, "rev-vdW-DF2": 0.05, "optB88-vdW": 0.05, "spread": "0.01 eV"}, "top_eV": {"r²SCAN+rVV10": -2.7, "rev-vdW-DF2": -2.47, "optB88-vdW": -2.33, "spread": "0.37 eV (14%)"}, "reaction_energy_eV": {"r²SCAN+rVV10": -3.91, "rev-vdW-DF2": -3.76, "optB88-vdW": -3.55, "spread": "0.36 eV (9%)"}, "vibrations": "calculated", "log10_prefactor_per_second_at_250_C": 12.9, "notes_on_the_results": {"doubts": ["Its saddle is very loose, or another motion's.", "Its reaction energy is that of a lower form of the product, to which no way was calculated."]}}, "log10_rate_of_the_fastest_reaction_per_site_per_second": {"r²SCAN+rVV10": [4.2, 4.2, 4.1], "rev-vdW-DF2": [4.2, 4.2, 4.1], "optB88-vdW": [4.2, 4.2, 4.1], "spread": [0.0, 0.0, 0.0]}, "notes_on_the_results": {"doubts": ["The search for poses also met a reacted state (Mo(CO)₆ → MoC₅O₅* + CO*) at about -4.1 eV in r²SCAN+rVV10, below the bound molecule and every product on the surface that is given. No path to it is given, so the molecule may be held more firmly than these values and rates suggest."]}}, "SiO₂": {"cell": "1.45 nm², 101 atoms before the gas, 1×1 k-points and 540 eV", "whole_molecule": {"held_by": "2 hydrogen bonds between its O and the face's H", "shortest_distances_Å": {"its O to the face's H": 1.9}, "bader_charge_of_the_bound_molecule_e": 0.0, "binding_energy_eV": {"r²SCAN+rVV10": -0.76, "rev-vdW-DF2": -0.64, "optB88-vdW": -0.95, "HSE06-D3(BJ)": -0.89, "ωB97M-V": -0.78, "spread": "0.31 eV (41%)"}, "vibrations": "calculated", "desorption": {"log10_prefactor_per_second_at_250_C": 17.6, "log10_rate_constant_per_second": {"r²SCAN+rVV10": [9.9, 11.4, 12.3], "rev-vdW-DF2": [11.3, 12.5, "at once"], "optB88-vdW": [7.5, 9.5, 10.8], "HSE06-D3(BJ)": [8.3, 10.1, 11.3], "ωB97M-V": [9.6, 11.1, 12.2], "spread": [3.8, 3.0, null]}}}, "fastest_reaction_by_r²SCAN+rVV10_at_250_C": {"equation": "Mo(CO)₆ → Mo(CO)₅* + CO", "sort": "loss of its CO to the gas", "lengths_at_its_top_Å": {"Mo–C, parting": 3.02, "Mo–O, forming": 2.88}, "barrier_eV": {"r²SCAN+rVV10": 1.13, "rev-vdW-DF2": 1.16, "optB88-vdW": 1.09, "HSE06-D3(BJ)": 1.14, "ωB97M-V": 0.99, "spread": "0.17 eV (15%)"}, "top_eV": {"r²SCAN+rVV10": 0.37, "rev-vdW-DF2": 0.52, "optB88-vdW": 0.14, "HSE06-D3(BJ)": 0.25, "ωB97M-V": 0.22, "spread": "0.38 eV (103%)"}, "reaction_energy_with_the_by_product_in_the_gas_eV": {"r²SCAN+rVV10": 0.25, "rev-vdW-DF2": 0.41, "optB88-vdW": 0.06, "HSE06-D3(BJ)": 0.16, "ωB97M-V": 0.05, "spread": "0.36 eV (144%)"}, "desorption_barrier_of_the_by_product_eV": {"r²SCAN+rVV10": 0.11, "rev-vdW-DF2": 0.09, "optB88-vdW": 0.14, "HSE06-D3(BJ)": 0.12, "ωB97M-V": 0.11, "spread": "0.05 eV (45%)"}, "vibrations": "calculated", "log10_prefactor_per_second_at_250_C": 13.3}, "log10_rate_of_the_fastest_reaction_per_site_per_second": {"r²SCAN+rVV10": [-5.7, -4.7, -4.0], "rev-vdW-DF2": [-7.4, -6.1, -5.2], "optB88-vdW": [-2.9, -2.5, -2.1], "HSE06-D3(BJ)": [-4.2, -3.5, -3.0], "ωB97M-V": [-3.8, -3.2, -2.7], "spread": [4.5, 3.6, 3.1]}}}, "co_reactant_on_the_clean_surface": {"Co(0001)": {"cell": "0.84 nm², 64 atoms before the gas, 3×3 k-points and 510 eV", "whole_molecule": {"held_by": "2 bonds between its H and the face's Co", "shortest_distances_Å": {"its H to the face's Co": 1.62}, "its_most_stretched_bond": "H–H, by 18%", "bader_charge_of_the_bound_molecule_e": -0.08, "binding_energy_eV": {"r²SCAN+rVV10": -0.34, "rev-vdW-DF2": -0.27, "optB88-vdW": -0.21, "spread": "0.13 eV (38%)"}, "vibrations": "calculated", "desorption": {"log10_prefactor_per_second_at_250_C": 14.1, "log10_rate_constant_per_second": {"r²SCAN+rVV10": [10.8, 11.4, 11.9], "rev-vdW-DF2": [11.6, 12.1, 12.4], "optB88-vdW": [12.4, 12.7, 12.9], "spread": [1.6, 1.3, 1.0]}}}, "fastest_reaction_by_r²SCAN+rVV10_at_250_C": {"equation": "H₂ → H* + H*", "doubts": ["Some of these results are doubtful; see the notes after them."], "sort": "scission of its H–H bond", "lengths_at_its_top_Å": {"H–H, parting": 1.14}, "bader_charge_of_the_gas's_atoms_at_its_end_e": -0.71, "barrier_eV": {"r²SCAN+rVV10": 0.06, "rev-vdW-DF2": 0.06, "optB88-vdW": 0.09, "spread": "0.03 eV"}, "top_eV": {"r²SCAN+rVV10": -0.27, "rev-vdW-DF2": -0.21, "optB88-vdW": -0.11, "spread": "0.16 eV (59%)"}, "reaction_energy_eV": {"r²SCAN+rVV10": -1.28, "rev-vdW-DF2": -0.98, "optB88-vdW": -0.89, "spread": "0.39 eV (30%)"}, "vibrations": "calculated", "notes_on_the_results": {"doubts": ["By r²SCAN+rVV10 at 250 °C its H could return within a second, so its rate holds only if that H is carried off."]}}, "log10_rate_of_the_fastest_reaction_per_site_per_second": {"r²SCAN+rVV10": [6.3, 6.2, 6.2], "rev-vdW-DF2": [6.2, 6.2, 6.1], "optB88-vdW": [6.1, 6.0, 5.9], "spread": [0.2, 0.2, 0.3]}}}, "co_reactant_on_what_the_precursor_leaves_at_250_C": {"SiO₂": {"the_fragment": "It's the product of Mo(CO)₆ → Mo(CO)₅* + CO. The fragment is taken as given. By r²SCAN+rVV10 at 250 °C and 10 Pa it forms at 10^-4.7 s⁻¹ for each site. An atom that is called the face's may be the fragment's.", "cell": "1.45 nm², 112 atoms before the gas, 1×1 k-points and 540 eV", "doubts": ["Some of these results are doubtful; see the notes after them."], "whole_molecule": {"held_by": "no bond or hydrogen bond, going by distances", "shortest_distances_Å": {"its H to the face's Si": 3.43}, "bader_charge_of_the_bound_molecule_e": 0.0, "binding_energy_eV": {"r²SCAN+rVV10": -0.07, "rev-vdW-DF2": -0.12, "optB88-vdW": -0.1, "HSE06-D3(BJ)": -0.1, "ωB97M-V": -0.05, "spread": "0.07 eV"}, "vibrations": "calculated", "desorption": {"log10_prefactor_per_second_at_250_C": 11.3, "log10_rate_constant_per_second": {"r²SCAN+rVV10": [11.5, 11.5, 11.5], "rev-vdW-DF2": [10.9, 11.0, 11.0], "optB88-vdW": [11.2, 11.2, 11.2], "HSE06-D3(BJ)": [11.1, 11.2, 11.2], "ωB97M-V": [11.7, 11.7, 11.6], "spread": [0.8, 0.7, 0.6]}}}, "fastest_reaction_by_r²SCAN+rVV10_at_250_C": {"equation": "Mo(CO)₅* + H₂ → Mo(CO)₅(H₂), which leaves the face", "sort": "displacement of the whole fragment from the face", "lengths_at_its_top_Å": {"Mo–O, parting": 3.05, "Mo–H, forming": 2.65}, "barrier_eV": {"r²SCAN+rVV10": 0.42, "rev-vdW-DF2": 0.44, "optB88-vdW": 0.45, "HSE06-D3(BJ)": 0.39, "ωB97M-V": 0.41, "spread": "0.06 eV (14%)"}, "top_eV": {"r²SCAN+rVV10": 0.35, "rev-vdW-DF2": 0.31, "optB88-vdW": 0.36, "HSE06-D3(BJ)": 0.29, "ωB97M-V": 0.36, "spread": "0.07 eV (20%)"}, "reaction_energy_with_the_by_product_in_the_gas_eV": {"r²SCAN+rVV10": 0.83, "rev-vdW-DF2": 0.69, "optB88-vdW": 1.06, "HSE06-D3(BJ)": 0.88, "ωB97M-V": 0.79, "spread": "0.37 eV (45%)"}, "desorption_barrier_of_the_by_product_eV": {"r²SCAN+rVV10": 0.82, "rev-vdW-DF2": 0.72, "optB88-vdW": 0.97, "HSE06-D3(BJ)": 0.97, "ωB97M-V": 0.81, "spread": "0.25 eV (30%)"}, "vibrations": "calculated", "log10_prefactor_per_second_at_250_C": 10.7}, "log10_rate_of_the_fastest_reaction_per_site_per_second": {"r²SCAN+rVV10": [0.0, 1.2, 1.9], "rev-vdW-DF2": [0.7, 1.6, 2.2], "optB88-vdW": [-2.5, -0.1, 1.4], "HSE06-D3(BJ)": [-0.3, 1.5, 2.3], "ωB97M-V": [0.1, 1.2, 1.9], "spread": [3.2, 1.7, 0.9]}, "other_reactions": [{"equation": "Mo(CO)₅* + H₂ → Mo(CO)₄(H₂)* + CO", "doubts": ["Some of these results are doubtful; see the notes after them."], "r²SCAN+rVV10": {"top_eV": 1.08, "reaction_energy_with_the_by_product_in_the_gas_eV": 0.98}, "notes_on_the_results": {"doubts": ["Its saddle is DFT's version of a proposed path's top, and wasn't joined to the reactants and the product, so a higher one may lie on the way."]}}], "notes_on_the_results": {"doubts": ["D3's coefficients for Mo switch near these structures, by a step of about 0.08 eV for each such atom, so HSE06-D3(BJ)'s values are less sure."]}}}, "comparison": {"about": "These are calculated steps on ideal slabs, and no forecast of whether or where a film grows, even where the methods agree. A rule that we built on such steps called 22 of 50 published cases of selective deposition rightly (44%), where always saying “no selectivity” gets 25. What follows comes from the same states as the rates above. The precursor's uptake is how often an empty site gains it for at least a second. Where the bound molecule stays that long, every collision is assumed to count, less any that a calculated saddle before that state turns back. Otherwise it's the collisions times the chance of its likeliest reaction that leaves its central atom there. It has a range where a product can fall back or carry that atom off, or where the whole molecule, if it ignored its neighbours, would fill most sites but leaves within a second, as the further step that uses that state up takes a second or no time. Where r²SCAN+rVV10 has a by-product leave within that second, its calculated exit is the further step, and gives no range.", "log10_of_the_precursor's_uptake_on_Co(0001)_over_that_on_SiO₂": {"r²SCAN+rVV10": [9.9, 8.8, 8.1], "rev-vdW-DF2": [11.6, 10.3, 9.3], "optB88-vdW": [7.1, 6.6, 6.2], "spread": [4.5, 3.7, 3.1]}, "at_250_C": "By r²SCAN+rVV10, on Co(0001) the precursor binds by 2.7 eV and stays, and is assumed to be taken up at every collision, which is an upper limit, as any barrier on its way in is left out. On SiO₂ the precursor is taken up by reacting (Mo(CO)₆ → Mo(CO)₅* + CO), at about 10^-5 s⁻¹. Its calculated uptake is at least tenfold faster on Co(0001) by all 3 methods."}, "run_times": {"about": "Measured hours of all the calculations that this pair draws on, most of which other records share. A card is a GPU.", "programs": ["dft", "dft", "PET-MAD-S 1.6.0", "PET-OMat-S 1.0.0", "simple-dftd3 1.7"], "r²SCAN+rVV10": {"core_hours": 584.25}, "rev-vdW-DF2": {"core_hours": 15.1}, "optB88-vdW": {"core_hours": 29.08}, "HSE06-D3(BJ)": {"core_hours": 7.72, "card_hours": 0.04}, "ωB97M-V": {"core_hours": 40.62, "card_hours": 0.08}, "searches, and other runs": {"core_hours": 131.24, "card_hours": 0.1}}}